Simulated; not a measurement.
{"formula": "ScMgB", "space_group": "R-3m", "property": "optical response and colour of a metal", "method": {"name": "r²SCAN", "program": "dft", "known_error": "In our tests on 21 metals, its reflectance near 633 nm missed the measured one by 4 percentage points in the median, but by 19 to 28 in copper, TiN and AuAl₂, and in an earlier test by 38 in VN."}, "notes": ["The spectrum is that of independent particles, without local fields or spin–orbit coupling. The free electrons' damping isn't calculated, but taken as 0.1 eV. The transitions between bands are smeared by 0.1 eV, and their lifetimes, which would smooth peaks and dips, are left out.", "A reflectance is a flat surface's at normal incidence, and the colour is that of its mirror reflection in daylight. They and ε are means over polarisations. The film is free-standing and has that mean ε, and the sunlight is AM1.5G. The sphere is far smaller than the wavelength, and a value for a range is a mean over photon energy. The dip is the lowest clear local minimum from 390 to 750 nm, and its place is only rough.", "These are the figures of the magnetic order that is given, and can change much with that order. The plasma energy and colour can be far off if the moments are false.", "The lowest plasmon is taken as the first energy at which ε₁ rises through zero with an ε₂ under 2, or under 5 if that zero is sharp. The strongest peak of energy loss can lie far higher. Over 8 eV ε₁ often grazes zero, so the plasmon can be many eV wide, and another zero could have counted. Its energy hasn't been tested against measurement."], "caution": "The crystal's structure or ground state is in some doubt; see the notes after the results.", "values": {"unscreened_plasma_energy_of_free_electrons_eV": 4.78, "least_unscreened_plasma_energy_over_polarisations_eV": 2.81, "polarisation_of_plasmon_and_onset": "across c", "lowest_plasmon_eV": 15.47, "interband_onset_eV": null, "reflectance_percent": {"450 nm": 55, "550 nm": 63, "633 nm": 61, "650 nm": 61}, "permittivity_at_633_nm": {"ε1": -6.4, "ε2": 16}, "dip_in_reflectance": {"wavelength_nm": 730, "reflectance_percent": 57}, "interband_ε2": {"0.5 eV": 69, "0.75 eV": 32, "1 eV": 22, "1.25 eV": 18, "1.5 eV": 13, "2 eV": 15, "3 eV": 6.7, "5 eV": 5.5}, "plasmonic_quality_−ε1/ε2_at_633_nm": 0.4, "colour_CIELAB": {"L*": 83, "a*": -4, "b*": 6, "C*": 8}, "sunlight_absorbed_by_an_opaque_piece_percent": 34, "daylight_through_a_10_nm_film_percent": 29, "width_of_hyperbolic_range_eV": 0.0, "absorption_of_a_small_sphere_in_water_um2_per_um3": {"400 to 700 nm": 25, "700 to 1350 nm": 5.6}, "mean_interband_ε2_from_800_to_2500_nm": 26}, "structure": {"cell": {"a": 3.174, "c": 34.53}, "sites": [["Sc", "6c", 0, 0, 0.0495], ["Mg", "6c", 0, 0, 0.2048], ["B", "6c", 0, 0, 0.3332]], "relaxed_in": "r²SCAN", "starting_structure": "a calculated one from the Alexandria database"}, "ground_state": {"method": "r²SCAN", "program": "dft", "energy_above_hull_meV_per_atom": 23, "magnetic_order": "ferromagnetic", "kind_of_order_is_decided_in_this_method": false}, "notes_on_the_results": {"notes": ["The free electrons' plasma energy is 4.78 eV (5.5 across c and 2.8 along c). The plasmon is given for light polarised across c, where the crystal conducts best. That polarisation's ε₁ first rises through zero at 9.38 eV, but with an ε₂ of 2.1 that is too damped to count as a plasmon. With such a loss a zero counts only if its width is under a fifth of its energy, and this one's width is 4.04 eV. The lowest zero that is sharp, or has little loss, is the plasmon at 15.47 eV.", "Up to 8 eV, the mean ε₂ of the transitions between bands has a local peak of 18 at 1.8 eV. For light polarised across c, the ε₂ of the transitions between bands is already over 1 at 0.3 eV, the lowest energy that is looked at, so no onset is given. A clear window, in which it stays under 1 just above the plasmon, is looked for only where the plasmon lies under 5 eV.", "At 633 nm, depending on the polarisation, it reflects 63% across c and 57% along c, a contrast of 6 points.", "The absorption of a small sphere of it in water has no strong, clear peak between 0.5 and 5 eV, but rises to 88 μm² per μm³ by 5 eV. The sphere's plasmon needs ε₁ near −3.5 and a small ε₂.", "From 0.52 eV to 1.19 eV, ε₁ is negative for one polarisation and positive for another, and that is the widest of several such stretches. But to count as hyperbolic it has to be larger in size than ε₂ in both, and no such range is 0.05 eV wide. Within that stretch it comes nearest at 0.80 eV, where ε is −74 + 35i across c and 16 + 33i along c.", "The remaining notes are on the crystal's structure and ground state.", "The magnetic order is undecided, since the lowest states are too close to rank with confidence. DFT often gives a metal weak moments that the real one lacks, so this one's may not be real."]}, "run_times": {"this_property": ["r²SCAN single point with independent-particle optics (6 atoms, 1,024 k-points, 67 bands, k·p interpolation between the k-points, spin-polarised): 70 s on 4 vCPUs (AMD EPYC)."]}}